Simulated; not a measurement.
{"fragment": "CoH(PF3)4", "formula": "CoP4HF12", "covered_by": "H*, 16 in the cell, or 10.2 a nm²", "face": "CoSi(100)", "about": "Part of a network of reactions for the thermal atomic layer deposition of CoSi on itself. The slab was cut from the crystal at rev-vdW-DF2's lattice (a = 4.419 Å), and is 7.5 Å thick, with its lowest 50% of atoms held and Co and Si outermost. In rev-vdW-DF2 it had the lowest surface energy, by only 1 to 3%, of 29 endings of 6 low-index faces that aren't polar, each in its smallest cell, at chemical potentials midway between those of the film's equilibria with its two neighbouring solids. In rev-vdW-DF2's tests of this slab with Cl, CO and an adatom, a finer k-mesh than the energies' moved an energy of adsorption by up to 0.008 eV (0.5%), a wider cell (where the site was the same) by 0.005 eV (0.3%), and more held layers by 0.01 eV (0.7%), where the percentages are of those energies' mean size. The clean slab has no moment in rev-vdW-DF2, but r²SCAN+rVV10 has a magnetic state that is 20 meV an atom lower, which isn't used.", "method": "Plane-wave PAW DFT in our DFT code. rev-vdW-DF2 made the structures and vibrations, from starts that learned potentials proposed, and r²SCAN+rVV10, optB88-vdW and RPBE are single points on those structures. optB88-vdW is close kin to rev-vdW-DF2, so their agreement shows little. RPBE has no dispersion, so it binds large fragments too weakly, to the slab and to each other. A star marks what is adsorbed. Energies are electronic, with no zero-point energy unless they say so. PET-MAD ran with D3 dispersion. The slab is Co64Si64, with its lowest 64 atoms held, in a cell of 1.56 nm² by 27.5 Å, with a dipole correction. Its k-mesh is 2×2 shifted for structures and 2×2 shifted for energies, which are extrapolated from a Gaussian smearing of 0.2 eV. Each energy had a search for lower electronic states. rev-vdW-DF2's also tested for a magnet, and the other methods have spin only where it found one. In a bond or a structure the slab's atoms are marked (s) and the layer's (l), and z is from the slab's highest atom under the layer alone. Atoms count as bonded within 1.22 times the sum of their covalent radii plus 0.1 Å, and hollows of different stacking aren't told apart. Wavenumbers are with the slab held still, so by the reduced mass the stretch of a bond to one of its atoms is too low, by up to about half where that atom is much the lighter. The layer is held still too, so the stretch of a heavy atom's bond to one of its light atoms can be several times too low. The layer's copies are spectators, and whatever the equation names is added to them. Every structure has that same count, which stay whole on the slab but are arranged anew, and its energy is taken against the layer alone, as its own search arranged it, which needn't be the lowest way. What is added can squeeze the spectators into the rest of a small cell, which can cost more than on a wide face at this coverage. Only a metal atom that is added, bare or in a complex, may bond to spectators, and not if one of its ligands is their like. Any other bond to one counts as another species, and so as another step. Whether such a layer would form, or last at a process's temperature, isn't tested here.", "the_layer_alone_in_rev-vdW-DF2": {"copies_by_their_bonds": {"H to 1 Co": 8, "H to 1 Co and 1 Si": 8}}, "known_errors": ["Against 9 binding energies of H, O and small molecules on Ru, Rh and Ir, derived from measurements, the mean absolute error was 0.33 eV (29% of the mean size) in rev-vdW-DF2, 0.49 (43%) in r²SCAN+rVV10, 0.33 (29%) in optB88-vdW and 0.29 (25%) in RPBE. In rev-vdW-DF2, all of them were too strong. RPBE's error is mostly that of NH₃ and two alkanes, which it binds too weakly or not at all. In rev-vdW-DF2, 7 differences between them of over 0.2 eV (0.61 on average) were 25% off, and 100% had the right sign. So rev-vdW-DF2 missed our pass mark (0.2 eV and 25%, with differences under 50% off and 85% right in sign). Trends between faces are barely tested. No measured case had a halogen, a precursor or a large ligand, or was on Mo or a compound.", "In all 26 whole reactions that were checked against tabulated enthalpies (of metal halides, carbonyls and RuO₄), all four methods put the way from the gaseous precursor to the film too far uphill, by a mean 1.6 to 1.9 eV a molecule (47% to 57% of the mean size). Their spread doesn't show this error, and how it's shared among the steps is unknown.", "That check is of clean faces. Among spectators only two values were checked, water's binding among O on Ru and CO's barrier to burning among O on Rh (with 0.44 of a layer, against the measured 0.5), and the mean absolute error was 0.18 eV (20% of the mean size) in rev-vdW-DF2, 0.33 (37%) in r²SCAN+rVV10, 0.18 (21%) in optB88-vdW and 0.27 (30%) in RPBE. These are too few for a pass.", "A lower arrangement may exist. A fragment that is no step's reactant has seldom had such a start.", "Of 161 random states and tops on covered faces, a search twice as long from another seed found one lower by over 0.1 eV for 29 (18%), by 1.12 eV at most, and only a higher one for 25. It found one for 1 of the 2 that had none.", "In 14 random cases with no spin in the narrower cells, VASP's r²SCAN+rVV10 gave the saddles' heights over their two ends within 0.008 eV of this program's on average (1.0% of their mean size), and 0.04 eV at worst."], "search": "The learned potential PET-MAD relaxed 56 starts, and then 32 changes to the lowest. The starts brought the free molecule down onto the layer or into a hole in it, or took its poses from the clean face, so a lower form may lie behind a barrier. Some were set aside, as two spectators came within bonding distance (3 starts). Another learned potential relaxed the lowest again. DFT relaxed 4 of the proposed structures.", "reaction": "CoH(PF3)4(g) → CoH(PF3)4*", "its_energy_eV": {"covered": {"rev-vdW-DF2": -0.59, "r²SCAN+rVV10": -0.65, "optB88-vdW": -0.8, "RPBE": 0.27, "range": "1.07 eV, 185% of their mean size (0.21 eV without RPBE)", "signs": "differ, but only by RPBE's"}, "clean": {"rev-vdW-DF2": -0.72, "r²SCAN+rVV10": -0.84, "optB88-vdW": -0.95, "RPBE": 0.58}}, "rise_from_the_clean_face_eV": {"rev-vdW-DF2": 0.13, "r²SCAN+rVV10": 0.19, "optB88-vdW": 0.15, "RPBE": -0.31, "range": "0.50 eV, 256% of their mean size (0.06 eV without RPBE)", "signs": "differ, but only by RPBE's"}, "in_rev-vdW-DF2": {"bonded": "it lies clear of the slab", "bonded_on_the_clean_face": "no bond to the slab", "bonds_to_the_slab_Å": "none, and the nearest contact is 3.09 Å", "own_bonds_Å": {"Co1–P3": 2.06, "F2–P3": 1.58, "P3–F4": 1.58, "P3–F5": 1.58, "Co1–P7": 2.06, "F6–P7": 1.58, "P7–F8": 1.58, "P7–F9": 1.58, "Co1–P11": 2.06, "F10–P11": 1.58, "P11–F12": 1.58, "P11–F13": 1.58, "Co1–P15": 2.08, "F14–P15": 1.57, "P15–F16": 1.57, "P15–F17": 1.57, "Co1–H18": 1.5}, "bader_charge_e": -0.09, "bader_charges_e": {"Co1": -0.0, "F2": -0.79, "P3": 2.38, "F4": -0.8, "F5": -0.8, "F6": -0.8, "P7": 2.38, "F8": -0.79, "F9": -0.8, "F10": -0.8, "P11": 2.38, "F12": -0.79, "F13": -0.8, "F14": -0.79, "P15": 2.4, "F16": -0.79, "F17": -0.79}, "work_function_eV": {"the_layer_alone": 4.95, "with_it": 4.95}, "wavenumbers_cm-1": "9 10 17 23 27 29 31 34 38 42 51 53 68 70 77 178 182 182 206 213 214 216 224 224 329 330 336 341 350 350 357 357 389 389 401 489 490 505 509 639 658 795 796 809 813 818 819 826 830 852 857 858 899 1898", "to_the_nearest_spectators_Å": ["H18–H(l) 1.84", "H18–H(l) 2.57", "F6–H(l) 2.75"], "structure_Å": "Co1 0.00 0.00 4.54; F2 -2.66 -1.56 5.33; P3 -1.70 -1.10 4.16; F4 -1.55 -2.50 3.44; F5 -2.81 -0.50 3.20; F6 1.75 -2.41 3.54; P7 1.79 -0.98 4.20; F8 2.78 -1.31 5.38; F9 2.84 -0.33 3.21; F10 -1.23 2.58 3.23; P11 -0.07 2.02 4.14; F12 -0.16 3.09 5.30; F13 1.13 2.68 3.34; F14 1.13 0.77 7.38; P15 -0.02 0.03 6.61; F16 0.02 -1.33 7.40; F17 -1.24 0.69 7.35; H18 0.01 -0.03 3.04; H(l) 0.10 0.23 1.22; H(l) 0.09 -1.73 1.11; H(l) 3.16 -2.95 1.24"}, "run_times": ["a search for a fragment's layers with the learned potential PET-MAD (165 atoms): 6,448 s on 16 vCPUs (Intel Xeon).", "anneals by molecular dynamics, and relaxations with a learned potential, and not DFT (144 atoms): 47 s on one shared H100.", "relaxations with a learned potential, and not DFT, 2 runs (144 to 162 atoms): 1 to 2 s each on one shared H100.", "rev-vdW-DF2 relaxation of a slab in our DFT code, 8 runs (144 to 162 atoms): 123 to 1,244 s each on 16 vCPUs (AMD EPYC, Intel Xeon).", "rev-vdW-DF2 single point on a slab in our DFT code, with a search for lower electronic states, 4 runs (144 to 162 atoms): 45 to 2,681 s each on 16 vCPUs (AMD EPYC, Intel Xeon).", "a search for a fragment's poses with the learned potential PET-MAD (146 atoms): 1,573 s on 16 vCPUs (AMD EPYC).", "a search for a fragment's poses among spectators with the learned potential PET-MAD (162 atoms): 911 s on 16 vCPUs (Intel Xeon).", "r²SCAN+rVV10 single point on a slab in our DFT code, with a search for lower electronic states, 2 runs (144 to 162 atoms): 218 to 435 s each on 16 vCPUs (AMD EPYC).", "optB88-vdW single point on a slab in our DFT code, with a search for lower electronic states, 2 runs (144 to 162 atoms): 55 to 85 s each on 16 vCPUs (AMD EPYC, Intel Xeon).", "RPBE single point on a slab in our DFT code, with a search for lower electronic states, 2 runs (144 to 162 atoms): 41 to 46 s each on 16 vCPUs (AMD EPYC).", "rev-vdW-DF2 force constants of an adsorbate by finite differences in our DFT code, 3 runs (162 atoms): 964 to 2,867 s each on 16 vCPUs (AMD EPYC, Intel Xeon)."]}